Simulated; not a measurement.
{"material": "amorphous SiO₂/largely crystalline HfO₂ with an oxide layer of 50% Sm and 50% V", "family": "dipole layers between amorphous silica and largely crystalline hafnia", "design": {"dopant": "Sm", "codopant": "V", "share": 50}, "added_cations_1e14_per_cm2": {"Sm": 3.63, "V": 3.63}, "method": "Learned potentials made this structure. NEP89 quenched the two films, and PET-MAD relaxed them, and then, with every mass set to 25 u, melted the middle of the stack at 5000 K, held it at 3200 K for 4.5 ps, cooled it to 1400 K in 9 ps and then to 100 K, and relaxed it. r²SCAN in our DFT code at 500 eV (PAW, Γ point, dipole correction) then relaxed it for up to 12 steps, towards 0.12 eV/Å. Atoms tagged 0 stayed where the potentials put them, and those tagged 2 moved as one body. The undoped stacks' and crystalline oxides' values were calculated beforehand in our DFT code, with the same PAW files. A threshold shift is the vacuum step of a blank, which is the same stack with a layer of HfO₂, less this stack's. The learned potential is poor for open 4f shells, so it melted Y in place of Sm, and only the DFT relaxation tells the two apart. There Sm is trivalent, with its 4f electrons held in the core, so their levels are left out of the gap.", "check_against_measurements": "This method missed its check: for six elements, differences between mean shifts were 0.32 V off, where 0.25 was allowed and predicting no change gives 0.44. That supports a large change's direction, and not its size. The other quantities are unchecked. No measured shift was compared for Sm. No measured shift was compared for V.", "limits": "There is no silicon channel, gate metal or fixed charge, and the layer was put at the interface by hand. The potentials have no explicit long-range electrostatics. PET-MAD's energies favour large dipoles more than r²SCAN's do, so it probably exaggerates differences between layers. The slab's free faces can set its gap. The melt's height is fixed by an assumed volume for each oxide, which the added thickness mostly repeats.", "note": "This is one small glass. Its step scatters from glass to glass by 0.6 to 1.2 V, depending on the layer, so only the mean of many is a prediction. A state's shares are as our DFT code divides it among the atoms, and another division would give other shares.", "caution": "Some of these results are doubtful; see the notes after them.", "zero_of_the_shifts": "The blank only adds HfO₂ to HfO₂, which should shift nothing, yet its vacuum step lies 0.26 ± 0.05 V from that of the stack with no layer, for an unknown cause. So the zero of these shifts is unsure by about that much, and those from the blank were mostly more negative than the measured ones. This layer's mean shift is negative from the blank and positive from the stack with no layer, so the calculation doesn't show which way it moves a threshold.", "threshold_shift_of_all_cells_V": {"mean": -0.241, "standard_error": 0.066, "cells": 127, "mean_from_the_stack_with_no_layer": 0.026}, "r2SCAN": {"vacuum_step_hafnia_less_silica_eV": -1.38, "slab_gap_eV": 2.109, "highest_filled_state_shares": {"Si": 0.03, "O": 0.94, "Hf": 0.0, "Sm": 0.02, "V": 0.0}, "lowest_empty_state_shares": {"Si": 0.01, "O": 0.28, "Hf": 0.03, "Sm": 0.0, "V": 0.68}, "threshold_shift_V": -0.225, "largest_force_left_eV_per_angstrom": 0.108, "dopants": {"Sm": {"effective_coordination_number": 4.92, "oxygen_bond_angstrom": 2.296, "share_of_its_oxygens_on_Si": 0.59, "share_of_its_oxygens_on_Hf": 0.55}, "V": {"effective_coordination_number": 3.8, "oxygen_bond_angstrom": 1.707, "share_of_its_oxygens_on_Si": 0.38, "share_of_its_oxygens_on_Hf": 0.5}}, "Si_O_Si_bridges": 39, "oxygens_on_one_Si": 18, "O_O_bonds": 0}, "structure_from_the_learned_potentials": {"cell_angstrom": [10.5, 10.5, 30.0], "elements": "Si Si O O Si O O Si O Si Si Si O O O O Si Si O O O O Si O O O O O Si O Si O O O O O Si O Si O Si O O O O O O O O O Si O Si Si Si Si O Si O O O O O Si Si O O O O O O Si O Hf O Hf O O O O O O O O O Hf O Hf Hf O O O O O O Hf Hf O Hf Hf O O O O O O Hf Hf O Hf Hf Hf O O Hf O Hf O O Hf O Hf O O Hf Hf O Hf O O O O O O Hf O O O O Hf O Hf O O Sm O O O O O O O O O V O V O O V O O O O Sm V Sm Sm", "tags": "011000010001101000101101010110100101011010111000000101110001111011010101222121111121211212211212111121122221112122212222222212112221112211221111111111111111111111111111", "positions_angstrom": [[4.136, 7.156, 6.471], [1.067, 2.868, 14.543], [7.419, 3.248, 11.256], [8.192, 3.64, 8.789], [0.783, 10.255, 6.123], [3.46, 0.611, 9.155], [5.888, 6.121, 8.69], [5.909, 6.08, 15.752], [10.328, 5.417, 8.068], [1.398, 2.364, 6.616], [1.23, 7.497, 6.042], [6.557, 7.674, 13.038], [1.065, 1.906, 13.164], [1.045, 3.868, 6.192], [2.695, 6.644, 12.402], [9.166, 0.664, 8.988], [3.33, 0.616, 7.548], [4.938, 7.411, 9.086], [6.476, 6.597, 14.277], [4.761, 0.127, 7.008], [6.873, 4.983, 16.412], [9.071, 8.382, 14.381], [5.347, 4.935, 7.667], [5.264, 10.436, 11.244], [4.253, 4.158, 8.577], [6.827, 9.28, 13.264], [7.31, 9.97, 7.224], [1.397, 6.298, 9.847], [1.668, 1.899, 11.603], [4.71, 5.647, 6.352], [8.618, 3.806, 10.317], [0.608, 2.029, 7.997], [0.932, 1.259, 5.488], [0.884, 0.956, 10.508], [3.703, 7.352, 8.03], [4.343, 5.512, 15.903], [5.804, 9.42, 7.292], [2.987, 0.942, 11.829], [9.066, 6.811, 11.228], [8.168, 1.87, 6.842], [10.393, 1.627, 9.417], [9.794, 10.191, 6.719], [2.094, 3.326, 11.124], [4.456, 10.288, 13.835], [0.964, 9.324, 13.341], [0.265, 6.257, 5.599], [1.03, 7.616, 7.671], [5.348, 8.243, 6.224], [2.071, 10.156, 7.141], [5.714, 8.797, 8.796], [7.937, 3.423, 7.216], [9.922, 2.864, 10.361], [8.584, 0.428, 7.466], [3.73, 0.021, 10.682], [3.682, 7.664, 11.701], [0.063, 8.055, 13.675], [6.418, 3.913, 7.039], [10.377, 4.962, 6.506], [2.784, 7.264, 5.614], [4.347, 6.829, 10.461], [2.167, 2.033, 15.443], [9.004, 5.229, 10.929], [7.74, 2.173, 16.624], [0.256, 6.779, 8.836], [5.693, 10.403, 12.853], [7.583, 7.218, 11.845], [2.973, 2.084, 6.918], [9.531, 7.435, 9.764], [0.846, 8.879, 5.272], [10.149, 7.139, 12.4], [8.918, 4.305, 6.261], [8.579, 2.272, 15.234], [3.599, 0.338, 24.664], [10.219, 7.336, 23.201], [6.085, 2.086, 22.901], [1.382, 7.028, 19.576], [6.083, 5.585, 22.908], [4.829, 3.812, 21.038], [3.443, 2.959, 18.522], [5.272, 5.107, 18.53], [5.903, 7.543, 16.548], [1.698, 1.788, 20.554], [0.834, 9.084, 22.908], [1.477, 3.841, 17.377], [0.831, 5.587, 22.914], [7.06, 3.748, 17.974], [2.412, 8.597, 20.415], [2.306, 2.087, 24.292], [2.26, 1.62, 17.477], [8.847, 3.835, 24.669], [8.808, 2.091, 22.705], [9.241, 3.375, 18.377], [10.149, 2.685, 15.341], [3.561, 2.093, 22.709], [10.235, 0.119, 20.962], [10.218, 3.836, 23.198], [9.933, 2.007, 20.021], [6.359, 9.545, 19.438], [9.002, 5.599, 20.615], [1.407, 10.252, 19.831], [6.084, 9.085, 22.905], [3.372, 8.16, 15.569], [9.965, 3.784, 21.02], [3.559, 9.084, 22.712], [3.597, 3.836, 24.667], [8.805, 5.585, 22.712], [2.305, 5.585, 24.297], [4.446, 9.137, 20.211], [3.207, 0.407, 19.071], [6.896, 0.49, 18.083], [2.305, 9.084, 24.296], [3.668, 2.102, 20.481], [8.848, 0.338, 24.659], [8.846, 7.336, 24.671], [7.554, 9.084, 24.293], [10.223, 7.312, 20.964], [10.222, 0.336, 23.192], [6.406, 3.835, 24.718], [3.556, 5.585, 22.711], [7.556, 2.087, 24.289], [3.596, 7.335, 24.666], [4.972, 0.336, 23.194], [6.408, 0.338, 24.718], [1.156, 3.834, 24.724], [1.523, 8.444, 16.628], [7.554, 5.584, 24.296], [0.568, 1.162, 18.412], [3.304, 4.961, 17.953], [1.159, 0.337, 24.719], [1.156, 7.338, 24.728], [6.406, 7.336, 24.721], [4.946, 7.366, 21.006], [4.716, 0.45, 21.09], [0.041, 9.79, 16.014], [4.968, 3.836, 23.193], [8.808, 9.082, 22.71], [6.004, 2.195, 18.533], [10.285, 5.77, 18.981], [0.834, 2.088, 22.905], [4.969, 7.334, 23.195], [2.483, 10.253, 16.578], [5.694, 5.552, 20.414], [8.375, 0.826, 19.427], [9.731, 5.227, 16.398], [2.448, 0.112, 14.206], [6.414, 1.351, 13.04], [7.899, 3.29, 14.166], [4.985, 7.803, 12.632], [2.792, 5.623, 19.718], [5.414, 3.923, 13.014], [5.353, 10.22, 16.793], [1.956, 6.608, 17.51], [7.511, 6.959, 20.496], [4.02, 8.372, 18.278], [4.625, 8.707, 16.735], [8.021, 9.663, 16.852], [10.377, 4.535, 17.658], [8.625, 0.737, 14.643], [0.877, 7.327, 14.935], [8.967, 9.746, 15.47], [3.152, 9.01, 10.958], [1.524, 4.344, 14.291], [7.418, 4.512, 19.858], [0.71, 8.749, 18.519], [2.677, 6.072, 14.458], [6.733, 3.03, 12.853], [8.307, 9.063, 20.537], [2.946, 4.94, 10.107]]}, "structure_after_r2SCAN": {"cell_angstrom": [10.5, 10.5, 30.0], "elements": "Si Si O O Si O O Si O Si Si Si O O O O Si Si O O O O Si O O O O O Si O Si O O O O O Si O Si O Si O O O O O O O O O Si O Si Si Si Si O Si O O O O O Si Si O O O O O O Si O Hf O Hf O O O O O O O O O Hf O Hf Hf O O O O O O Hf Hf O Hf Hf O O O O O O Hf Hf O Hf Hf Hf O O Hf O Hf O O Hf O Hf O O Hf Hf O Hf O O O O O O Hf O O O O Hf O Hf O O Sm O O O O O O O O O V O V O O V O O O O Sm V Sm Sm", "tags": "011000010001101000101101010110100101011010111000000101110001111011010101222121111121211212211212111121122221112122212222222212112221112211221111111111111111111111111111", "positions_angstrom": [[4.136, 7.156, 6.471], [1.2, 3.05, 14.31], [7.315, 3.635, 11.191], [8.192, 3.64, 8.789], [0.783, 10.255, 6.123], [3.46, 0.611, 9.155], [5.888, 6.121, 8.69], [6.244, 6.426, 15.607], [10.328, 5.417, 8.068], [1.398, 2.364, 6.616], [1.23, 7.497, 6.042], [6.706, 7.842, 12.869], [1.07, 1.957, 13.061], [1.045, 3.868, 6.192], [2.783, 6.798, 12.438], [9.166, 0.664, 8.988], [3.33, 0.616, 7.548], [4.938, 7.411, 9.086], [6.77, 6.759, 14.088], [4.761, 0.127, 7.008], [7.266, 5.409, 16.313], [9.291, 8.741, 14.316], [5.347, 4.935, 7.667], [5.37, 10.608, 11.138], [4.253, 4.158, 8.577], [7.037, 9.439, 13.006], [7.31, 9.97, 7.224], [1.38, 6.347, 9.879], [1.646, 1.887, 11.507], [4.71, 5.647, 6.352], [8.655, 3.896, 10.291], [0.608, 2.029, 7.997], [0.932, 1.259, 5.488], [0.873, 0.904, 10.465], [3.703, 7.352, 8.03], [4.702, 5.827, 15.824], [5.804, 9.42, 7.292], [3.055, 1.064, 11.762], [9.148, 6.883, 11.164], [8.168, 1.87, 6.842], [10.377, 1.627, 9.414], [9.794, 10.191, 6.719], [1.963, 3.297, 10.937], [4.759, 10.562, 13.774], [1.108, 9.478, 13.011], [0.265, 6.257, 5.599], [1.03, 7.616, 7.671], [5.348, 8.243, 6.224], [2.071, 10.156, 7.141], [5.714, 8.797, 8.796], [7.937, 3.423, 7.216], [9.828, 2.798, 10.415], [8.584, 0.428, 7.466], [3.817, 0.112, 10.657], [3.787, 7.787, 11.734], [0.215, 8.279, 13.524], [6.418, 3.913, 7.039], [10.377, 4.962, 6.506], [2.784, 7.264, 5.614], [4.433, 6.925, 10.512], [2.336, 2.29, 15.232], [9.192, 5.287, 10.879], [7.984, 2.534, 16.499], [0.256, 6.779, 8.836], [5.918, 10.599, 12.702], [7.632, 7.291, 11.65], [2.973, 2.084, 6.918], [9.546, 7.506, 9.696], [0.846, 8.879, 5.272], [10.159, 7.265, 12.384], [8.918, 4.305, 6.261], [8.754, 2.607, 15.071], [4.185, 0.747, 24.402], [10.805, 7.745, 22.939], [6.671, 2.496, 22.639], [1.836, 7.452, 19.37], [6.669, 5.995, 22.646], [5.377, 4.214, 20.805], [3.878, 3.386, 18.245], [5.726, 5.504, 18.384], [6.183, 7.978, 16.199], [2.282, 2.182, 20.302], [1.42, 9.493, 22.646], [1.934, 4.336, 17.028], [1.418, 5.996, 22.652], [7.424, 4.134, 17.853], [2.892, 9.025, 20.156], [2.892, 2.496, 24.031], [2.71, 2.031, 17.228], [9.434, 4.244, 24.407], [9.394, 2.501, 22.443], [9.677, 3.801, 18.098], [10.31, 3.038, 15.17], [4.147, 2.502, 22.447], [10.765, 0.568, 20.707], [10.805, 4.245, 22.936], [10.386, 2.423, 19.783], [6.818, 9.919, 19.202], [9.513, 5.974, 20.363], [1.941, 10.712, 19.585], [6.67, 9.494, 22.644], [3.588, 8.568, 15.376], [10.526, 4.201, 20.747], [4.146, 9.493, 22.45], [4.183, 4.245, 24.405], [9.392, 5.994, 22.45], [2.891, 5.994, 24.036], [4.929, 9.55, 20.004], [3.76, 0.813, 18.845], [7.257, 0.909, 17.917], [2.891, 9.494, 24.034], [4.275, 2.505, 20.206], [9.434, 0.748, 24.397], [9.432, 7.745, 24.409], [8.14, 9.494, 24.032], [10.75, 7.678, 20.736], [10.808, 0.746, 22.93], [6.992, 4.244, 24.457], [4.142, 5.994, 22.449], [8.142, 2.496, 24.027], [4.182, 7.744, 24.404], [5.558, 0.746, 22.932], [6.995, 0.747, 24.457], [1.742, 4.244, 24.463], [1.818, 8.829, 16.477], [8.14, 5.994, 24.034], [1.042, 1.624, 18.189], [3.753, 5.37, 17.806], [1.745, 0.746, 24.457], [1.742, 7.747, 24.466], [6.992, 7.746, 24.459], [5.472, 7.786, 20.762], [5.288, 0.851, 20.846], [0.477, 10.254, 15.668], [5.554, 4.245, 22.932], [9.394, 9.491, 22.449], [6.355, 2.583, 18.508], [10.729, 6.195, 18.696], [1.42, 2.497, 22.644], [5.555, 7.743, 22.933], [2.889, 10.591, 16.531], [6.227, 5.98, 20.238], [8.813, 1.286, 19.193], [10.142, 5.645, 16.123], [2.63, 0.239, 14.051], [6.7, 1.527, 12.813], [7.959, 3.576, 14.043], [5.098, 7.967, 12.642], [3.206, 6.042, 19.546], [5.332, 3.941, 13.056], [5.744, 10.655, 16.592], [2.372, 7.023, 17.302], [8.02, 7.32, 20.23], [4.497, 8.754, 18.05], [4.932, 9.172, 16.482], [8.523, 10.055, 16.796], [10.804, 4.96, 17.378], [8.799, 1.068, 14.494], [1.051, 7.673, 14.842], [9.324, 10.14, 15.328], [3.259, 9.121, 10.998], [1.663, 4.476, 13.879], [7.909, 4.862, 19.688], [1.062, 9.182, 18.355], [2.765, 6.196, 14.532], [6.753, 3.241, 12.785], [8.884, 9.472, 20.213], [2.995, 4.986, 10.196]]}, "notes_on_the_results": {"known_limit": "Where our DFT code holds a lanthanide's 4f shell in the core, it uses pslibrary's PAW files with an added f projector. That projector was set by agreement with VASP, so a repeat in VASP isn't wholly independent. "}, "run_times": ["melt and quench of 2 cells with the learned potential PET-MAD, 64 runs (168 atoms): 2,203 to 5,305 s each on 4 vCPUs (AMD EPYC, Intel Xeon).", "r²SCAN relaxation in our DFT code, 128 runs (168 atoms): 153 to 782 s each on 16 vCPUs (AMD EPYC, Intel Xeon).", "HSE06 single point in our DFT code, 4 runs (168 atoms): 536 to 917 s each on 16 vCPUs (AMD EPYC)."]}